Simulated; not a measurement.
{"film": "Ir", "face": "Ir(100)", "precursor": "Ir(CH2CHCH2)3", "co_reactants": ["HCOOH"], "about": "A calculated cycle of thermal atomic layer deposition (ALD), in growth on one face of the film itself, so it says nothing of nucleation on another material. Its values are calculated, and use a measurement only where they say so. The precursor and the process may never have been tried, and volatility wasn't calculated. * marks an adsorbed species, (g) a gas and (s) a solid. Formulas show which atoms are joined, and no multiple bonds.", "caveat": "In rev-vdW-DF2's tests of this slab with Cl, CO and an adatom, a finer k-mesh than the energies' moved an energy of adsorption by up to 0.009 eV (0.5%), a wider cell (where the site was the same) by 0.02 eV (0.9%), and more held layers by 0.06 eV (3.3%), where the percentages are of those energies' mean size. This face is as it was cut. A real clean Ir(100) takes on a denser, nearly hexagonal top layer, which many adsorbates undo, and which wasn't calculated.", "series": ["Thermal ALD on Ir(100) with HCOOH, in which the metal's precursor changes", "Thermal ALD on Ir(100) from Ir(CH2CHCH2)3, in which the co-reactant changes", "Thermal ALD from Ir(CH2CHCH2)3 and HCOOH, in which the film or its face changes"], "conditions": "Ir(CH2CHCH2)3 at 10 Pa for 2 s, then HCOOH at 100 Pa for 10 s, each followed by 5 s in vacuum.", "method": {"slab": "The slab was cut from the crystal at rev-vdW-DF2's lattice (a = 3.859 Å), and is 7.7 Å thick, with its lowest 60% of atoms held. In rev-vdW-DF2 its surface energy is 22% above that of the lowest face that was tried, (111).", "dft": "Plane-wave PAW DFT in our DFT code. Each adsorbed fragment and each step was calculated alone on a slab about 11 to 14 Å wide. Learned potentials proposed poses and paths, and rev-vdW-DF2 gave the structures and the adsorbates' harmonic vibrations. r²SCAN+rVV10, optB88-vdW and RPBE are single points on those. optB88-vdW is close kin to rev-vdW-DF2, so their agreement shows little. RPBE has no dispersion, and can leave a molecule unbound on those structures, which acts as a false barrier to its landing, so its kinetics means little for bulky precursors.", "network": "The steps were listed by rule: the loss of each ligand, the scissions of small fragments, chosen transfers of H and of ligands, and the ways to volatile products. A step outside that list may be faster. A metal complex or silane that any of our cycles doses is taken only in the pose in which it lands, even where a step makes it on the face. Some have a form that is lower by 0.2 to about 2 eV, so such a step can be far too slow. A larger ligand breaks down only by the one or two routes that a rough search with the learned potential PET-MAD found easiest, and takes H in one order. That choice matters: for one Ru precursor, adding other cycles' carbon fragments cut the growth 7 to 600 times, and the precursor's own deposition thousands of times.", "rates": "Harmonic transition-state theory, on the adsorbates' own modes less a saddle's lowest, with those under 50 cm⁻¹ raised to that, and ideal gases with their full entropy. There's no tunnelling, and equivalent paths count once. Diffusion and a molecule's landing in its adsorbed state are assumed to have no barrier. An atom joins or leaves a solid, with no barrier, as a bare adatom. On a flat face a lone one usually lies well above the solid, so the last ligand may leave more easily at a real step or island. A metal atom can also do so with one of the face's O, as at a kink, and in a further run with one halogen. Either can give etching, which may or may not be real. Where DFT's layers of a compound film's own elements, or of Al or Zn, gather into islands, atoms also pass straight between those and the solids, which can speed etching as well as growth, though a step's values are a lone adatom's. Other atoms first have to leave theirs.", "simulation": "Our own mean-field rate equations, with 15 sites a nm² and nothing fitted to measurements, ran from the clean face for up to 100 cycles. Residues can go on building up for thousands, so even a growth that isn't marked as still changing may later fall, or stop. By-products never return, one with a metal, Si or B but no C or H leaves no faster than its vapour pressure in that functional allows (where it isn't also a reactant, and the calculated solids and 100 Pa of O2 can make it up; RPBE's is often many powers of ten above the others', and can give false etching), and the face keeps its structure. In a cycle, residues stay on top and block the face, and a solid that their chemical potentials favour is only noted. The precursor was also run by itself, on the steps that all its cycles on this face share, and once more with its metal's carbides, nitrides, oxides and phosphides free to grow and one atomic layer of the film within reach. Any carbon of its own can also become graphite, with no barrier, in a third such run, and in no other. In those three its own O, and its N except on a nitride, are crowded as its other fragments are. No other solid has a surface of its own, so the model can miss the growth of an oxide that ends a real window. The cycles ended sooner only where they repeated exactly, or were very slow to integrate. Any others are marked as still changing if their deposit varied by over 5% plus 0.005 atoms a nm² in the last 30, unless they swing. A swing's mean can depend on the time steps. Bare foreign adatoms that are under 1e-20 a site name no solid, unless the face also holds islands of them, or bare carbon chains.", "crowding": "A fragment's binding weakens as in DFT's layers of it, or of one with the same two or more atoms other than H, and steeply beyond the densest, which a small cell can make too sharp for a large ligand. Any other, and NH3, is raised by the layer's spreading pressure times its van der Waals footprint, and if it's volatile by at most its binding. Any attraction in DFT's layers is left out, unless single atoms gather into islands. A gas with a calculated vapour pressure counts as volatile above 1e-4 Pa, a sharp switch that can itself start or stop the growth. Only this cycle's own layers lend their curves, so another cycle on this face may crowd the same fragment differently. A molecule that may lie on top of the layer takes almost no room, so one that evaporates slowly can pile up past a layer. A metal complex's saddle is raised as its reactants are, and any other by the mean of its two sides. There are no hydrogen bonds between unlike species, so NH3 and H2O are hindered too much. In 5678 of our rev-vdW-DF2 calculations of a fragment or a saddle in a layer of another, made after this rule was chosen, the mean rise was 0.52 eV, and 0.80 eV by this rule, whose mean error was 0.50 eV (77% of the rises' mean size). 40% of those layers were of O, CO, Cl or F, and 75% on pure metals. A full layer can jam, since a step's products need their whole size in it, which can give a false lack of growth. Growth can be very sensitive to those sizes: making one residue 7% smaller cut one cycle's a hundredfold, and giving fragments that differ only in H their own sizes, in place of one, moved some onsets by over 200 K, in several functionals alike. The model also assumes that H crowds only H, that bare metal atoms crowd only each other, that a co-reactant's own O, N, halogen, Si, B, Al or Zn species crowd only each other (but for O beside a halide or oxide precursor), and that all the rest crowd each other. In DFT's layers those groups do crowd each other. The assumption stands in for a real layer's defects and for reactions on top of it, so the groups' amounts can add up to more than a real face holds. One further run has a single group. Where a layer was calculated in two cells, and its lone fragment binds more strongly in the wider one than in the narrower, that gain is left out, as is any smaller repulsion."}, "checks_against_measurements": ["This model missed our pass mark against published processes (70% of each outcome right, and temperatures within 50 K, better than guessing their median and 75% in order). So did an earlier version, whose cases guided its changes. It ran at its own doses, on flat faces, and is fitted to no case, but wasn't built blind to any. Growth counted, self-limited or not, at any temperature that the paper tried, unless one foreign solid stayed favoured. The figures are rev-vdW-DF2's. Its new cases are too few for a pass. Of 6 processes that grew the metal, it grew it in 3, but all of those are just old cases with one more dose. In 6 that grew an oxide or a nitride, it grew no metal, but nothing else either. For 7 precursors, its temperatures of decomposition were a mean 219 K from the published ones (42% of the absolute temperature; +162 K with its sign), or 120 K (23%; +40 K) if their carbon can become graphite, against 85 K for guessing their median. Many of the published ones are only upper bounds, and one is disputed. On the old cases, which are no test of the changes, it grew the metal in 19 of the 24 that did (RPBE in 4, and rev-vdW-DF2 in 2 if every adsorbate crowds every other), and wrongly in 3 of the 11 that didn't. It was off by 78 K (16%; +58 K) in 18 lowest reported temperatures of growth, against 47 K for guessing, and by 267 K (50%; +255 K) in 8 of decomposition, or 126 K (24%; +37 K) with graphite, against 86 K. Temperatures outside 50 to 650 °C count as those ends, and without graphite 9 of the 15 precursors didn't decompose below 650 °C. Most of the processes that grew the metal burn the ligands of Ru, Rh or Ir, and none confirms the model's growth from a chloride, or of a silicide or an aluminide.", "The model also missed our pass mark on published processes for Co, Cu, Ni, Pt, W and four nitrides, with no silicide or aluminide among them. They were listed beforehand, but the model was then changed after runs on closely related cycles, and a few weren't calculated. In rev-vdW-DF2 it grew the metal in 13 of 15 that did (7 if every adsorbate crowds every other, and 4 in RPBE), though two of those were only a Cu precursor's own decomposition. The count stayed at 13 until more of nitrogen's steps were added, which made it 14, but that came after these results had been seen, so the gain is no test. It grew the metal in just 2 of 12 more that had been set aside as poorer tests. It grew a conducting nitride in 2 of 10 that did, and only from 450 °C. Of 28 that gave an oxide, another nitride or nothing, it wrongly grew the conductor in 11 (4 with that crowding), and nothing in 14. With O₂ or O₃ as the only co-reactant, all 12 processes of Co, Cu, Ni and W really gave oxides, but it gave the metal in 7. It was off by a mean 122 K (23% of the absolute temperature; +89 K with its sign) in 11 lowest reported temperatures of growth, most of all on the nitrides, against 79 K for guessing their median. In 11 temperatures of decomposition, many only bounds and none on Cu or Ni, it was off by 264 K (51%; +264 K), or 135 K (26%; +84 K) with graphite, against 66 K. Those figures count as 650 °C the 2 that didn't grow below that, and the 7 that didn't decompose (1 with graphite).", "Against the tabulated enthalpies of 26 whole reactions of 12 precursors (halides, carbonyls and RuO₄), for each molecule of precursor, the mean absolute error was 1.57 eV (47% of the mean size) in rev-vdW-DF2, 1.59 (47%) in r²SCAN+rVV10, 1.94 (57%) in optB88-vdW and 1.76 (52%) in RPBE. Every one was too far uphill in every method, so the methods' spread doesn't show this error. VASP repeated three of them in all but RPBE, and was a further 0.05 to 0.36 eV uphill (2% to 13% of the error). In rev-vdW-DF2, 93 differences between them of over 0.3 eV (5.1 on average) were 15% off, and 95% had the right sign. So rev-vdW-DF2 missed our pass mark (0.5 eV and 15%). For 3 that burn two precursors' ligands, the mean absolute error was 5.53 eV (8.9% of the mean size) in rev-vdW-DF2, 4.46 (7.1%) in r²SCAN+rVV10, 5.67 (9.1%) in optB88-vdW and 4.88 (7.8%) in RPBE. So rev-vdW-DF2 missed our pass mark (the same).", "Against 15 barriers of small molecules on Ru, Rh, Ir and NiAl, derived from measurements (three are those of functionals that match molecular beams, one of them RPBE), the mean absolute error was 0.41 eV (46% of the mean size) in rev-vdW-DF2, 0.50 (55%) in r²SCAN+rVV10, 0.35 (39%) in optB88-vdW and 0.16 (18%) in RPBE. On average rev-vdW-DF2 put the 7 from the gas 0.56 eV (77%) too low, the 5 splittings on the surface 0.29 eV (31%) too low and the 3 recombinations 0.28 eV (22%) too high. In rev-vdW-DF2, 29 differences between them of over 0.2 eV (0.87 on average) were 58% off, and 86% had the right sign. So rev-vdW-DF2 missed our pass mark (0.2 eV and 25%, with differences under 50% off and 85% right in sign). RPBE met it. Trends between faces are barely tested. No measured case had a halogen, a precursor or a large ligand, or was on Mo or a silicide.", "Against 9 binding energies of H, O and small molecules on Ru, Rh and Ir, derived from measurements, the mean absolute error was 0.33 eV (29% of the mean size) in rev-vdW-DF2, 0.49 (43%) in r²SCAN+rVV10, 0.33 (29%) in optB88-vdW and 0.29 (25%) in RPBE. In rev-vdW-DF2, all of them were too strong. RPBE's error is mostly that of NH₃ and two alkanes, which it binds too weakly or not at all. In rev-vdW-DF2, 7 differences between them of over 0.2 eV (0.61 on average) were 25% off, and 100% had the right sign. So rev-vdW-DF2 missed our pass mark (0.2 eV and 25%, with differences under 50% off and 85% right in sign). Trends between faces are barely tested. No measured case had a halogen, a precursor or a large ligand, or was on Mo or a compound."], "this_network": {"fragments": 47, "steps": {"with a saddle": 74, "with an estimated top": 3, "dropped, since a fragment of theirs falls apart by itself": 1, "left out for want of a value": 1}, "layers": 12, "left_out": ["C2H5* → CH3* + CH2*"]}, "how_steps_are_given": "Each functional's list is the reaction energy and the barrier (electronic, in eV), and log10 of the rate constant per second at 200, 300 and 400 °C. All are for the bare face, and count from reactants that lie apart, so crowding changes them. A rate is the constant times each reactant's coverage, and a landing's is for one site at its dose's pressure. The bonds and the prefactor are rev-vdW-DF2's, and the prefactor goes with the electronic barrier at 300 °C. The lists of fastest steps rank only scissions, chosen transfers and desorption, and not additions or most other reverse steps, which may be faster.", "cycle": {"simulation": "rev-vdW-DF2's at 325 °C", "outcome": "self-limited growth, with solid C favoured", "its last cycle's balance for each Ir atom, to two figures, without traces but with side reactions, which an endless supply of gas can make huge": "Ir(CH2CHCH2)3(g) + 42000 HCOOH(g) → Ir(s) + 40000 CO2(g) + 2000 CO(g) + 40000 H2(g) + 2000 H2O(g)", "route": "One closed route along that cycle's net flows, for one unit of Ir. Others run beside it, so its net reaction needn't be the balance.", "net": {"reaction": "Ir(CH2CHCH2)3(g) + 9 HCOOH(g) → Ir(s) + 18 CO(g) + 33/2 H2(g)", "electronic energy, and free energy at 200, 300 and 400 °C with each gas at 1 bar, in eV": {"rev-vdW-DF2": [21.06, 0.87, -2.47, -5.85], "r²SCAN+rVV10": [23.16, 2.98, -0.37, -3.74], "optB88-vdW": [19.53, -0.66, -4.0, -7.38], "RPBE": [17.95, -2.24, -5.58, -8.96]}, "agreement": "The functionals agree on the sign at 300 °C, where they differ by up to 5.21 eV, or 168% of its mean size.", "by_other_methods": {"about": "Enthalpy at 298 K, partly from measurement. The gases and the solid's free atoms are in each method, in Gaussians, with rev-vdW-DF2's vibrations. The atoms condense by their elements' measured enthalpies of sublimation (CRC Handbook, 2000), and a compound forms from its elements in rev-vdW-DF2. It has no spin–orbit coupling, whose lowering of a heavy atom would put deposition further downhill. No rate or simulation uses it. Against the tabulated enthalpies of 12 reductions of gaseous halides and oxides by H₂, the mean absolute error was 0.46 eV (20% of the mean size) in ωB97M-V, 0.55 (23%) in ωB97M(2) and 0.35 (15%) in CCSD(T). So ωB97M-V missed our pass mark (0.5 eV and 15%). On the 26 reactions by which the slabs' methods were checked, the mean absolute error was 0.72 eV (21% of the mean size) in ωB97M-V, 0.85 (25%) in ωB97M(2) and 0.32 (9.4%) in CCSD(T). On the 3 that burn ligands, the mean absolute error was 1.68 eV (2.7% of the mean size) in ωB97M-V, 1.68 (2.7%) in ωB97M(2) and 0.32 (2.1%) in CCSD(T) (on the 1 that gave a value). No scored case had Rh or Ir.", "enthalpy_at_25_°C_eV": {"CCSD(T)": 11.88, "ωB97M-V": 13.06, "ωB97M(2)": 13.16}}}, "doses": [{"dose": "Ir(CH2CHCH2)3", "sum": "Ir(CH2CHCH2)3(g) → Ir(s) + 6 H2(g) + 3 CHC* + 3 C*", "steps": [{"step": "Ir(CH2CHCH2)3(g) → Ir(CH2CHCH2)3*", "rev-vdW-DF2": [-1.79, 0.0, 3.7, 3.6, 3.6], "r²SCAN+rVV10": [-2.21, 0.0, 3.7, 3.6, 3.6], "optB88-vdW": [-1.79, 0.0, 3.7, 3.6, 3.6], "RPBE": [-0.21, 0.0, 0.9, 0.5, 0.4]}, {"step": "Ir(CH2CHCH2)3* → Ir(CH2CHCH2)2(CH2CHCH)* + H*", "rev-vdW-DF2": [-3.83, 0.54, 9.1, 9.9, 10.5], "r²SCAN+rVV10": [-4.18, 0.54, 9.2, 10.0, 10.5], "optB88-vdW": [-3.63, 0.6, 8.5, 9.4, 10.1], "RPBE": [-2.69, 0.55, 9.0, 9.8, 10.4], "bonds_at_the_saddle": "C–H 1.47 Å", "log10_prefactor": 14.7}, {"step": "Ir(CH2CHCH2)2(CH2CHCH)* → Ir(CH2CHCH2)2* + CH2CHCH*", "rev-vdW-DF2": [-0.7, 0.34, 9.8, 10.5, 10.9], "r²SCAN+rVV10": [-0.86, 0.33, 10.0, 10.6, 11.0], "optB88-vdW": [-0.66, 0.31, 10.2, 10.7, 11.2], "RPBE": [-0.7, 0.27, 10.5, 11.1, 11.4], "bonds_at_the_saddle": "Ir–C 2.60 Å", "log10_prefactor": 13.5}, {"step": "Ir(CH2CHCH2)2* → Ir(CH2CHCH2)(CH2CHCH)* + H*", "rev-vdW-DF2": [-0.43, 0.35, 10.1, 10.6, 10.9], "r²SCAN+rVV10": [-0.5, 0.31, 10.5, 10.9, 11.2], "optB88-vdW": [-0.35, 0.45, 9.1, 9.7, 10.2], "RPBE": [-0.52, 0.38, 9.8, 10.3, 10.7], "bonds_at_the_saddle": "C–H 1.52 Å", "log10_prefactor": 13.6}, {"step": "Ir(CH2CHCH2)(CH2CHCH)* → Ir(CH2CHCH2)* + CH2CHCH*", "rev-vdW-DF2": [-0.19, 0.4, 8.9, 9.7, 10.2], "r²SCAN+rVV10": [-0.32, 0.4, 8.9, 9.6, 10.1], "optB88-vdW": [-0.12, 0.38, 9.1, 9.8, 10.3], "RPBE": [0.05, 0.36, 9.3, 10.0, 10.5], "bonds_at_the_saddle": "Ir–C 2.65 Å", "log10_prefactor": 13.2}, {"step": "Ir(CH2CHCH2)* → Ir(CH2CHCH)* + H*", "rev-vdW-DF2": [-0.29, 0.31, 10.6, 11.1, 11.4], "r²SCAN+rVV10": [-0.39, 0.26, 11.1, 11.4, 11.7], "optB88-vdW": [-0.2, 0.39, 9.7, 10.3, 10.7], "RPBE": [-0.25, 0.32, 10.5, 11.0, 11.3], "bonds_at_the_saddle": "C–H 1.53 Å", "log10_prefactor": 13.8}, {"step": "Ir(CH2CHCH)* → Ir* + CH2CHCH*", "rev-vdW-DF2": [-0.09, 0.55, 7.3, 8.3, 9.0], "r²SCAN+rVV10": [-0.15, 0.61, 6.7, 7.8, 8.6], "optB88-vdW": [-0.07, 0.52, 7.6, 8.5, 9.2], "RPBE": [0.08, 0.69, 5.8, 7.1, 7.9], "bonds_at_the_saddle": "Ir–C 2.51 Å", "log10_prefactor": 13.1}, {"step": "CH2CHCH* → CHCHCH* + H*", "times": "3", "rev-vdW-DF2": [-0.57, 0.08, 12.8, 12.9, 12.9], "r²SCAN+rVV10": [-0.63, 0.07, 13.0, 13.0, 13.0], "optB88-vdW": [-0.56, 0.1, 12.6, 12.7, 12.7], "RPBE": [-0.53, 0.1, 12.6, 12.7, 12.8], "bonds_at_the_saddle": "C–H 1.47 Å", "log10_prefactor": 13.6}, {"step": "CHCHCH* → C2H2* + CH*", "times": "3", "rev-vdW-DF2": [-0.63, 0.96, 3.3, 5.0, 6.2], "r²SCAN+rVV10": [-0.71, 0.93, 3.6, 5.2, 6.4], "optB88-vdW": [-0.52, 1.0, 2.8, 4.6, 5.9], "RPBE": [-0.61, 0.99, 3.0, 4.8, 6.0], "bonds_at_the_saddle": "C–C 2.02 Å", "log10_prefactor": 13.4}, {"step": "C2H2* → CHC* + H*", "times": "3", "rev-vdW-DF2": [0.21, 0.94, 4.5, 6.1, 7.2], "r²SCAN+rVV10": [0.11, 0.92, 4.7, 6.2, 7.3], "optB88-vdW": [0.27, 1.0, 3.9, 5.6, 6.8], "RPBE": [0.26, 0.98, 4.1, 5.7, 6.9], "bonds_at_the_saddle": "C–H 1.47 Å", "log10_prefactor": 14.3}, {"step": "CH* → C* + H*", "times": "3", "rev-vdW-DF2": [0.09, 1.03, 3.5, 5.2, 6.5], "r²SCAN+rVV10": [0.01, 1.06, 3.3, 5.0, 6.3], "optB88-vdW": [0.13, 1.09, 2.9, 4.8, 6.1], "RPBE": [0.14, 1.08, 3.0, 4.8, 6.1], "bonds_at_the_saddle": "C–H 1.46 Å", "log10_prefactor": 14.3}, {"step": "2 H* → H2*, with no saddle by assumption", "times": "6", "note": "Many starts of H2* fell apart as they relaxed on the learned potential PET-MAD, so the simulation lets it split and rejoin with no saddle, beside any path that has one. DFT didn't test that.", "reaction_energy_eV": {"rev-vdW-DF2": 1.24, "r²SCAN+rVV10": 1.51, "optB88-vdW": 1.13, "RPBE": 1.04}}, {"step": "H2* → H2(g)", "times": "6", "rev-vdW-DF2": [0.05, 0.05, 11.7, 11.6, 11.6], "r²SCAN+rVV10": [0.07, 0.07, 11.5, 11.5, 11.4], "optB88-vdW": [0.06, 0.06, 11.5, 11.5, 11.5], "RPBE": [-0.03, 0.0, 12.6, 12.3, 12.2], "log10_prefactor": 12.1}, {"step": "Ir* → Ir(s)", "reaction_energy_eV": {"rev-vdW-DF2": -0.85, "r²SCAN+rVV10": -0.91, "optB88-vdW": -0.74, "RPBE": -0.7}}]}, {"dose": "HCOOH", "sum": "9 HCOOH(g) + 3 CHC* + 3 C* → 18 CO(g) + 21/2 H2(g)", "steps": [{"step": "HCOOH(g) → HCOOH*", "times": "9", "rev-vdW-DF2": [-0.85, 0.0, 5.1, 5.0, 5.0], "r²SCAN+rVV10": [-1.06, 0.0, 5.1, 5.0, 5.0], "optB88-vdW": [-0.87, 0.0, 5.1, 5.0, 5.0], "RPBE": [-0.2, 0.0, 3.3, 3.1, 3.0]}, {"step": "HCOOH* → HCOO* + H*", "times": "9", "rev-vdW-DF2": [-0.8, 0.33, 10.6, 11.0, 11.3], "r²SCAN+rVV10": [-0.95, 0.35, 10.3, 10.7, 11.1], "optB88-vdW": [-0.8, 0.3, 10.9, 11.2, 11.5], "RPBE": [-0.62, 0.32, 10.7, 11.0, 11.3], "bonds_at_the_saddle": "O–H 1.85 Å", "log10_prefactor": 13.9}, {"step": "HCOO* → HCO* + O*", "times": "9", "rev-vdW-DF2": [0.08, 0.71, 5.3, 6.5, 7.3], "r²SCAN+rVV10": [0.02, 0.73, 5.0, 6.3, 7.2], "optB88-vdW": [0.15, 0.75, 4.8, 6.1, 7.0], "RPBE": [0.38, 0.95, 2.7, 4.3, 5.5], "bonds_at_the_saddle": "O–C 1.85 Å", "log10_prefactor": 12.7}, {"step": "CHC* → CH* + C*", "times": "3", "rev-vdW-DF2": [-0.58, 1.35, -0.8, 1.6, 3.3], "r²SCAN+rVV10": [-0.71, 1.35, -0.9, 1.6, 3.3], "optB88-vdW": [-0.47, 1.4, -1.4, 1.1, 2.9], "RPBE": [-0.56, 1.35, -0.8, 1.6, 3.3], "bonds_at_the_saddle": "C–C 1.95 Å", "log10_prefactor": 13.5}, {"step": "HCO* → CO* + H*", "times": "18", "rev-vdW-DF2": [-0.87, 0.71, 7.1, 8.4, 9.3], "r²SCAN+rVV10": [-0.95, 0.84, 5.7, 7.2, 8.3], "optB88-vdW": [-0.91, 0.65, 7.7, 8.9, 9.7], "RPBE": [-1.19, 0.41, 10.3, 11.0, 11.5], "bonds_at_the_saddle": "C–H 1.17 Å", "log10_prefactor": 14.6}, {"step": "CO* → CO(g)", "times": "18", "rev-vdW-DF2": [2.24, 2.24, -7.5, -3.5, -0.7], "r²SCAN+rVV10": [2.48, 2.48, -10.0, -5.6, -2.5], "optB88-vdW": [2.2, 2.2, -7.1, -3.2, -0.4], "RPBE": [1.87, 1.87, -3.6, -0.3, 2.0], "log10_prefactor": 16.2}, {"step": "C* + H* → CH*", "times": "6", "rev-vdW-DF2": [-0.09, 0.95, 3.2, 4.9, 6.2], "r²SCAN+rVV10": [-0.01, 1.04, 2.1, 4.1, 5.5], "optB88-vdW": [-0.13, 0.96, 3.1, 4.9, 6.1], "RPBE": [-0.14, 0.94, 3.3, 5.0, 6.2], "bonds_at_the_saddle": "C–H 1.46 Å", "log10_prefactor": 13.3}, {"step": "CH* + O* → HCO*", "times": "9", "rev-vdW-DF2": [0.26, 0.91, 2.9, 4.6, 5.8], "r²SCAN+rVV10": [0.32, 1.0, 1.9, 3.8, 5.1], "optB88-vdW": [0.23, 0.84, 3.7, 5.2, 6.3], "RPBE": [0.28, 0.93, 2.7, 4.4, 5.7], "bonds_at_the_saddle": "C–O 1.99 Å", "log10_prefactor": 12.6}, {"step": "2 H* → H2*, with no saddle by assumption", "times": "21/2", "values": "as above"}, {"step": "H2* → H2(g)", "times": "21/2", "values": "as above"}]}]}, "competing_reactions": {"fastest_steps_of_each_reactant_and_ligand": {"Ir(CH2CHCH2)3*": [{"step": "Ir(CH2CHCH2)3* → Ir(CH2CHCH2)2(CH2CHCH)* + H*", "values": "as above"}, {"step": "Ir(CH2CHCH2)3* + H* → Ir(CH2CHCH2)2* + CH3CHCH2*", "note": "Its top isn't a converged saddle, but is held where a learned potential's was.", "rev-vdW-DF2": [-3.6, 0.38, 9.0, 9.6, 10.1], "r²SCAN+rVV10": [-3.8, 0.45, 8.2, 9.0, 9.6], "optB88-vdW": [-3.58, 0.32, 9.6, 10.1, 10.5], "RPBE": [-2.82, 0.33, 9.5, 10.1, 10.5], "log10_prefactor": 13.0}, {"step": "Ir(CH2CHCH2)3* → Ir(CH2CHCH2)2* + CH2CHCH2*", "rev-vdW-DF2": [-4.16, 0.59, 6.7, 7.8, 8.6], "r²SCAN+rVV10": [-4.47, 0.63, 6.2, 7.4, 8.3], "optB88-vdW": [-4.06, 0.53, 7.3, 8.3, 9.0], "RPBE": [-3.19, 0.47, 7.9, 8.8, 9.4], "bonds_at_the_saddle": "Ir–C 3.42 Å", "log10_prefactor": 13.0}, {"step": "Ir(CH2CHCH2)3* → Ir(CH2CHCH2)3(g)", "rev-vdW-DF2": [1.79, 1.79, -1.1, 2.3, 4.5], "r²SCAN+rVV10": [2.21, 2.21, -5.6, -1.5, 1.4], "optB88-vdW": [1.79, 1.79, -1.1, 2.2, 4.5], "RPBE": [0.21, 0.21, 13.0, 13.1, 13.1], "log10_prefactor": 18.0}], "HCOOH*": [{"step": "HCOOH* → HCOO* + H*", "values": "as above"}, {"step": "HCOOH* → HCO* + OH*", "rev-vdW-DF2": [-0.74, 0.23, 9.6, 9.9, 10.2], "r²SCAN+rVV10": [-0.94, 0.19, 9.9, 10.2, 10.5], "optB88-vdW": [-0.69, 0.23, 9.6, 9.9, 10.2], "RPBE": [-0.32, 0.49, 6.7, 7.6, 8.2], "bonds_at_the_saddle": "C–O 1.87 Å", "log10_prefactor": 11.9}, {"step": "HCOOH* → COOH* + H*", "rev-vdW-DF2": [-0.95, 0.38, 8.9, 9.5, 10.0], "r²SCAN+rVV10": [-1.14, 0.36, 9.1, 9.7, 10.1], "optB88-vdW": [-0.88, 0.44, 8.4, 9.0, 9.5], "RPBE": [-0.8, 0.53, 7.3, 8.2, 8.8], "bonds_at_the_saddle": "C–H 1.18 Å", "log10_prefactor": 12.9}, {"step": "HCOOH* → HCOOH(g)", "rev-vdW-DF2": [0.85, 0.85, 7.8, 9.3, 10.3], "r²SCAN+rVV10": [1.06, 1.06, 5.6, 7.4, 8.7], "optB88-vdW": [0.87, 0.87, 7.6, 9.1, 10.1], "RPBE": [0.2, 0.2, 13.0, 13.1, 13.1], "log10_prefactor": 16.7}], "CH2CHCH2*": [{"step": "CH2CHCH2* → CH2CHCH* + H*", "rev-vdW-DF2": [-0.36, 0.31, 10.9, 11.3, 11.6], "r²SCAN+rVV10": [-0.56, 0.23, 11.8, 12.0, 12.2], "optB88-vdW": [-0.23, 0.39, 10.0, 10.6, 11.0], "RPBE": [-0.2, 0.38, 10.1, 10.7, 11.0], "bonds_at_the_saddle": "C–H 1.51 Å", "log10_prefactor": 14.0}]}, "the_precursor_alone": {"about": "One dose and purge of the precursor on the clean face at 400 °C, in rev-vdW-DF2's simulation.", "gases_given_off_less_taken_up_per_nm2": {"H2(g)": 6.7, "Ir(CH2CHCH2)3(g)": -0.99, "C2H2(g)": 0.13}, "left_on_each_nm2": {"C*": 4.9, "CHC*": 1.3, "C2*": 0.61}, "one_of_its_routes": "Ir(CH2CHCH2)3(g) → Ir(s) + 6 H2(g) + 3 CHC* + 3 C*", "steps": [{"step": "Ir(CH2CHCH2)3(g) → Ir(CH2CHCH2)3*", "values": "as above"}, {"step": "Ir(CH2CHCH2)3* → Ir(CH2CHCH2)2(CH2CHCH)* + H*", "values": "as above"}, {"step": "Ir(CH2CHCH2)2(CH2CHCH)* → Ir(CH2CHCH2)2* + CH2CHCH*", "values": "as above"}, {"step": "Ir(CH2CHCH2)2* → Ir(CH2CHCH2)(CH2CHCH)* + H*", "values": "as above"}, {"step": "Ir(CH2CHCH2)(CH2CHCH)* → Ir(CH2CHCH2)* + CH2CHCH*", "values": "as above"}, {"step": "Ir(CH2CHCH2)* → Ir(CH2CHCH)* + H*", "values": "as above"}, {"step": "Ir(CH2CHCH)* → Ir* + CH2CHCH*", "values": "as above"}, {"step": "CH2CHCH* → CHCHCH* + H*", "times": "3", "values": "as above"}, {"step": "CHCHCH* → C2H2* + CH*", "times": "3", "values": "as above"}, {"step": "C2H2* → CHC* + H*", "times": "3", "values": "as above"}, {"step": "CH* → C* + H*", "times": "3", "values": "as above"}, {"step": "2 H* → H2*, with no saddle by assumption", "times": "6", "values": "as above"}, {"step": "H2* → H2(g)", "times": "6", "values": "as above"}, {"step": "Ir* → Ir(s)", "values": "as above"}]}, "by_thermodynamics": {"about": "Each reactant's most favourable overall reaction by itself or with the film, whatever its rate, among the calculated solids and this network's gases, by rev-vdW-DF2's free energy at 300 °C.", "Ir(CH2CHCH2)3": {"reaction": "Ir(CH2CHCH2)3(g) → Ir(s) + 21/4 C(s) + 15/4 CH4(g)", "electronic energy, and free energy at 200, 300 and 400 °C with each gas at 1 bar, in eV": {"rev-vdW-DF2": [-5.59, -7.32, -7.64, -7.96], "r²SCAN+rVV10": [-5.74, -7.47, -7.79, -8.11], "optB88-vdW": [-5.63, -7.36, -7.69, -8.0], "RPBE": [-5.03, -6.76, -7.09, -7.4]}, "agreement": "The functionals agree on the sign at 300 °C, where they differ by up to 0.70 eV, or 9% of its mean size."}, "HCOOH": {"reaction": "HCOOH(g) → 3/4 CO2(g) + 1/4 CH4(g) + 1/2 H2O(g)", "electronic energy, and free energy at 200, 300 and 400 °C with each gas at 1 bar, in eV": {"rev-vdW-DF2": [-0.48, -0.78, -0.84, -0.9], "r²SCAN+rVV10": [-0.51, -0.81, -0.87, -0.93], "optB88-vdW": [-0.5, -0.8, -0.86, -0.92], "RPBE": [-0.62, -0.92, -0.98, -1.04]}, "agreement": "The functionals agree on the sign at 300 °C, where they differ by up to 0.14 eV, or 16% of its mean size."}}, "decomposition_in_the_gas": {"method": "Single points in Gaussian bases in our DFT code, on PBE0-D3(BJ) structures, for the single steps that a search with the learned potential OrbMol-v2 found likeliest. Saddles have transition-state theory's rates, and bonds that break without one a ceiling, from rejoining at every collision. The rates are for 10 Pa of the vapour in 100 Pa of N2, and are forward ones alone, so less is lost where the products rejoin. Surfaces, chains and routes of several steps aren't counted, and can be far faster. Against 5 measured rates of silanes' and aluminium alkyls' eliminations at high pressure, the rates were off by a mean factor of 18.1 in ωB97M-V, 19.8 in PBE0-D3(BJ) and 86.0 in r²SCAN-D4. As free-energy barriers, in ωB97M-V, 8 differences between them of over 0.2 eV (0.68 on average) were 29% off, and 100% had the right sign. So ωB97M-V missed our pass mark (tenfold, with differences under 50% off and 85% right in sign). No transition metal's rate was checked, nor the slowing at low pressure. These rates aren't in the simulation.", "Ir(CH2CHCH2)3": {"no_result": "It isn't given here."}, "HCOOH": {"fastest_at_400_°C": "HCOOH → H2O + CO", "log10 of the calculated channels' forward rate per second at 200, 300 and 400 °C": {"ωB97M-V": [-18.4, -13.1, -9.4], "PBE0-D3(BJ)": [-18.0, -12.8, -9.1], "r²SCAN-D4": [-16.7, -11.7, -8.2], "ωB97M(2)": [-18.3, -13.0, -9.3], "CCSD(T)": [-18.4, -13.1, -9.3]}}}}, "simulated_growth": {"about": "Simulated every 25 °C. Growth is the metal's atoms a nm² in the last cycle, and counts from 0.15. It's unlimited, as in chemical vapour deposition, if it's over 30 or if a dose of the precursor by itself still deposits over a quarter as much after 200 to 1,900 s of it, on the shared steps, which lack any traps or routes that this cycle's add. That deposit may then still be changing, by tenfold or more. What one reactant deposits otherwise is named at about that share, and etching is a net loss of the metal. Such rates assume an endless supply of gas. Self-limited growth needn't be saturated, since the cycle may clear the residues that stop a reactant by itself. A window is where growth is self-limited, the metal's share of the deposit is within 9 at.% of the film's, the precursor doesn't go on depositing with its residues, and no foreign solid is named. One is named only if it's favoured at the end of every dose (in unlimited growth, of the precursor's), among the elements and the incomplete set of compounds, nearly all binary, that were calculated. The face also has to hold over one atom a nm² of each of its foreign elements, even if only in whole ligands, so a solid may be favoured within a window too. Of several, the one that gains most for each of its atoms is named, though another may be more stable. Where the cycles swing, and no solid passes that test in all of them, one that passes it in over half of them is named. All four functionals put every checked deposition from a halide, a carbonyl or RuO4 too far uphill, by about half of its enthalpy's mean size, so a lack of growth, or etching, may be false even where they agree.", "doubt": "The precursor's carbon has no sink in the model's main runs, so any that stays shuts the face, and limits the growth by assumption. A lack of deposition by the precursor alone, or a window's upper end, is therefore no sign that it's stable. In the other limit, if its carbon can also become graphite with no barrier, which may be too easy, the precursor alone first goes on depositing at 150 °C in rev-vdW-DF2. Only bare C atoms and chains become graphite, so any other fragments can jam the face, and delay that by over 100 K.", "rev-vdW-DF2": {"outcomes": {"50 to 225 °C": "no growth of Ir, with solid C favoured", "250 to 500 °C": "self-limited growth, with solid C favoured", "525 to 650 °C": "self-limited growth"}, "°C": [100, 150, 200, 250, 300, 350, 400], "Ir in a cycle": [0, 0, 0.0093, 0.29, 0.64, 0.55, 0.57], "Ir from the precursor alone, with no sink for its carbon": [0, 0, 0, 0, 0, 0, 0.0057], "Ir from the precursor alone, if its residues can form solids, and its carbon graphite, with no barrier": [0, 0.18, 3.7, 39, 430, 3300, 17000], "C left in broken ligands by its first dose": [12, 11, 11, 10, 9.8, 9.3, 8.7], "at_225_°C_where_the_cycles_give_no_growth": {"left_on_each_nm2": {"CHC*": 4.5, "C*": 1.6, "CO*": 0.15}, "most_limiting_step": "C2H2* → 2 CH*, in the dose and purge of HCOOH. Its barrier on the bare face is 1.28 eV. Made ten times faster both ways, it raises the growth a few cycles later from 0.04 to 0.081, the most of 30 tried that pile up no residue. Over the last 20 of 200 more cycles the mean growth is 0.12 with that haste, and 0.04 without."}}, "r²SCAN+rVV10": {"outcomes": {"50 to 275 °C": "no growth of Ir, with solid C favoured", "300 to 600 °C": "self-limited growth, with solid C favoured", "625 to 650 °C": "self-limited growth"}, "°C": [100, 150, 200, 250, 300, 350, 400], "Ir in a cycle": [0, 0, 0, 0, 0.17, 0.34, 0.35], "Ir from the precursor alone, with no sink for its carbon": [0, 0, 0, 0, 0, 0, 0.0065], "Ir from the precursor alone, if its residues can form solids, and its carbon graphite, with no barrier": [0, 0.036, 1.8, 15, 170, 1500, 8800], "C left in broken ligands by its first dose": [12, 12, 12, 11, 10, 10, 9.6], "at_275_°C_where_the_cycles_give_no_growth": {"left_on_each_nm2": {"CHC*": 3.5, "C*": 3.0, "H*": 0.45, "CO*": 0.1}, "most_limiting_step": "HCO* → CO* + H*, in the dose and purge of HCOOH. Its barrier on the bare face is 0.84 eV. Made ten times faster both ways, it raises the growth a few cycles later from 0.044 to 0.14, the most of 29 tried that pile up no residue. Over the last 20 of 200 more cycles the mean growth is 0.09 with that haste, and 0.044 without."}}, "optB88-vdW": {"outcomes": {"50 to 200 °C": "no growth of Ir, with solid C favoured", "225 to 500 °C": "self-limited growth, with solid C favoured", "525 to 650 °C": "self-limited growth"}, "°C": [100, 150, 200, 250, 300, 350, 400], "Ir in a cycle": [0, 0, 0.019, 0.67, 0.94, 0.86, 0.87], "Ir from the precursor alone, with no sink for its carbon": [0, 0, 0, 0, 0, 0, 0], "Ir from the precursor alone, if its residues can form solids, and its carbon graphite, with no barrier": [0, 0.16, 3.2, 34, 380, 2900, 16000], "C left in broken ligands by its first dose": [12, 11, 11, 10, 9.9, 9.3, 8.4], "at_200_°C_where_the_cycles_give_no_growth": {"left_on_each_nm2": {"CHC*": 5.4, "CO*": 0.39, "C2H2*": 0.22, "C*": 0.1}, "most_limiting_step": "C2H2* → 2 CH*, in the dose and purge of HCOOH. Its barrier on the bare face is 1.27 eV. Made ten times faster both ways, it raises the growth a few cycles later from 0.019 to 0.088, the most of 29 tried that pile up no residue. Over the last 20 of 200 more cycles the mean growth is 0.11 with that haste, and 0.019 without."}}, "RPBE": {"outcomes": {"50 to 100 °C": "no growth of Ir, with solid C favoured", "125 to 425 °C": "no growth of Ir", "450 to 650 °C": "self-limited growth"}, "°C": [100, 150, 200, 250, 300, 350, 400], "Ir in a cycle": [0, 0, 0, 0, 0.052, 0.082, 0.12], "Ir from the precursor alone, with no sink for its carbon": [0, 0, 0, 0, 0, 0, 0], "Ir from the precursor alone, if its residues can form solids, and its carbon graphite, with no barrier": [0, 0, 0, 0, 0, 0, 0], "C left in broken ligands by its first dose": [0.068, 0.13, 0.23, 0.35, 0.52, 0.74, 0.96], "at_400_°C_where_the_cycles_give_no_growth": {"left_on_each_nm2": {"O*": 0.36}, "most_limiting_step": "Ir(CH2CHCH2)3* → Ir(CH2CHCH2)2(CH2CHCH)* + H*, in the dose and purge of Ir(CH2CHCH2)3. Its barrier on the bare face is 0.55 eV. Made ten times faster both ways, it raises the growth a few cycles later from 0.12 to 0.36, the most of 32 tried that pile up no residue. Over the last 20 of 200 more cycles the mean growth is 0.36 with that haste, and 0.12 without."}}, "rev-vdW-DF2, if every adsorbate crowds every other": {"50 to 575 °C": "no growth of Ir, with solid C favoured", "600 to 650 °C": "self-limited growth"}}, "one_simulated_cycle": {"about": "Cycle 3 of rev-vdW-DF2's simulation at 325 °C, on each nm². Only the largest amounts are given.", "doses": [{"dose": "Ir(CH2CHCH2)3", "gases_given_off_less_taken_up": {"H2(g)": 3.9, "CO(g)": 3.3, "Ir(CH2CHCH2)3(g)": -0.59}, "left_after_its_purge": {"C*": 5.6, "CHC*": 1.1, "C2*": 0.076}}, {"dose": "HCOOH", "gases_given_off_less_taken_up": {"HCOOH(g)": -25000, "H2(g)": 24000, "CO2(g)": 24000, "CO(g)": 1200, "H2O(g)": 1200}, "left_after_its_purge": {"CO*": 3.3, "C*": 2.7}}]}, "simulated_window_up_to_400_°C": {"rev-vdW-DF2": "none", "r²SCAN+rVV10": "none", "optB88-vdW": "none", "RPBE": "none", "agreement": "No functional has one.", "rev-vdW-DF2, if every adsorbate crowds every other": "none", "rev-vdW-DF2, if the steps whose tops weren't found have no barrier": "none", "self-limited growth, without the window's other conditions": {"rev-vdW-DF2": "250 to 400 °C", "r²SCAN+rVV10": "300 to 400 °C", "optB88-vdW": "225 to 400 °C", "RPBE": "none"}}}